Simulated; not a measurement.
{"formula": "Rb4TlCu3F12", "space_group": "Im-3m", "property": "electric field gradients and quadrupole couplings", "method": {"name": "r²SCAN+U (U = 3 eV on Cu)", "program": "dft", "known_error": "In our tests on 74 crystals, none a known magnet or with a U, 83 quadrupole couplings lay typically 10% from the measured ones, but small ones can be far off, and in four salts with nearly degenerate d orbitals Fe's Mössbauer splittings were mostly 1.6 to 3 times too large."}, "notes": ["The gradients are for atoms at rest. Vzz is the tensor's principal value of largest size. A coupling is the size of eQVzz/h, for the isotope's tabulated quadrupole moment Q (Stone, IAEA, INDC(NDS)-0833, 2021). A site's number counts its element's sites in the structure's order.", "Spin–orbit coupling is left out, which can move the gradients at and beside Tl. In our tests it moved some heavy elements' by next to nothing, and Bi's in Bi₂Se₃ by over half.", "The gradients are those of the magnetic state, whose order, uneven filling of the orbitals or slight distortion can give a site a gradient or an asymmetry that the structure's symmetry forbids. Where it makes a site's atoms differ, the largest is given. An NQR line leaves out the hyperfine field of that order, which would split it.", "The remaining notes are on the crystal's structure and ground state.", "In our tests on five chlorides and bromides, the gap in r²SCAN with a U was up to 1.5 eV too narrow. We have tested no fluoride, whose gap may be several eV too narrow.", "r²SCAN+U can choose the wrong magnetic order, or give one to a crystal that really has none.", "Where Cu is beyond divalent, the gap and the moments can be false: r²SCAN with a U gave both to LaCuO₃, whose films are paramagnetic metals (Wang et al., arXiv:2504.07369, 2025)."], "caution": "The crystal's structure or ground state is in some doubt; see the notes after the results.", "structure": {"cell": {"a": 8.452}, "sites": [["Rb", "8c", 0.25, 0.25, 0.25], ["Tl", "2a", 0, 0, 0], ["Cu", "6b", 0, 0.5, 0.5], ["F", "12d", 0.25, 0, 0.5], ["F", "12e", 0.2748, 0, 0]], "relaxed_in": "r²SCAN+U (U = 3 eV on Cu)", "starting_structure": "a calculated one from the Alexandria database"}, "values": {"sites": {"Rb": {"Vzz_1e21_V_per_m2": 4.61, "asymmetry": 0.0, "isotope": "87Rb", "quadrupole_coupling_size_MHz": 14.9, "highest_NQR_line_MHz": 7.43}, "Tl": {"Vzz_1e21_V_per_m2": 0.0}, "Cu": {"Vzz_1e21_V_per_m2": 29.0, "asymmetry": 0.0, "Vzz_axis": "along ⟨100⟩ (towards a neighbouring F)", "isotope": "63Cu", "quadrupole_coupling_size_MHz": 154, "highest_NQR_line_MHz": 77.2}, "F1": {"Vzz_1e21_V_per_m2": 9.26, "asymmetry": 0.0}, "F2": {"Vzz_1e21_V_per_m2": 13.2, "asymmetry": 0.0}}}, "ground_state": {"method": "r²SCAN+U", "program": "dft", "energy_above_hull_meV_per_atom": 64, "magnetic_order": "ferromagnetic"}, "notes_on_the_results": {"notes": ["Among the atoms of Cu, Vzz lies along 3 different directions.", "By Löwdin's projections, Cu's d orbitals hold 9.17 electrons, and dxy + dx²−y² − (dxz + dyz)/2 − dz² is +0.78, with z along the axis of Vzz. These counts move charge from anions to cations, so they compare only between sites with like neighbours, and to about 0.03 electron. A positive imbalance makes Vzz more positive, but uneven p orbitals, which aren't counted, often outweigh it.", "The remaining notes are on the crystal's structure and ground state.", "The gap depends on the magnetic order: on the k-points of the final runs in r²SCAN+U, an order with opposed spins at +1.4 meV per Cu has a gap about 0.5 eV wider than the given order's.", "The electrons with a U may settle in several states, and this is the lowest that a search found in this cell."]}, "run_times": {"this_property": ["r²SCAN+U single point with electric field gradients (20 atoms, 6×6×6 k-mesh, spin-polarised): 19 s on 16 vCPUs (Intel Xeon).", "r²SCAN+U single point (20 atoms, 6×6×6 k-mesh, spin-polarised): 26 s on 16 vCPUs (Intel Xeon).", "Together these used 12 vCPU-minutes."]}}